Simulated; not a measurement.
{"formula": "Ba4Ga3Si", "space_group": "Pmm2", "property": "electric field gradients and quadrupole couplings", "method": {"name": "r²SCAN", "program": "dft", "known_error": "These runs use the DFT code's usual PAW data, as the ground state did."}, "notes": ["The gradients are for atoms at rest. Vzz is the tensor's principal value of largest size. A coupling is the size of eQVzz/h, for the isotope's tabulated quadrupole moment Q (Stone, IAEA, INDC(NDS)-0833, 2021). A site's number counts its element's sites in the structure's order.", "The gradients are those of the magnetic state, whose order, uneven filling of the orbitals or slight distortion can give a site a gradient or an asymmetry that the structure's symmetry forbids. Where it makes a site's atoms differ, the largest is given. An NQR line leaves out the hyperfine field of that order, which would split it."], "caution": "Some of these results are doubtful; see the notes after them.", "structure": {"cell": {"a": 4.419, "b": 4.926, "c": 12.806}, "sites": [["Ba", "1a", 0, 0, 0], ["Ba", "1b", 0, 0.5, 0.4952], ["Ba", "1c", 0.5, 0, 0.2687], ["Ba", "1d", 0.5, 0.5, 0.7861], ["Ga", "1a", 0, 0, 0.6962], ["Ga", "1b", 0, 0.5, 0.1925], ["Ga", "1c", 0.5, 0, 0.5844], ["Si", "1d", 0.5, 0.5, 0.0766]], "relaxed_in": "r²SCAN", "starting_structure": "a calculated one from the Alexandria database"}, "values": {"sites": {"Ba1": {"Vzz_1e21_V_per_m2": 5.5, "asymmetry": 0.12, "isotope": "137Ba", "quadrupole_coupling_size_MHz": 31.4, "highest_NQR_line_MHz": 15.7}, "Ba2": {"Vzz_1e21_V_per_m2": 4.26, "asymmetry": 0.67, "isotope": "137Ba", "quadrupole_coupling_size_MHz": 24.3, "highest_NQR_line_MHz": 13.0}, "Ba3": {"Vzz_1e21_V_per_m2": -1.66, "asymmetry": 0.57, "isotope": "137Ba", "quadrupole_coupling_size_MHz": 9.5, "highest_NQR_line_MHz": 5.0}, "Ba4": {"Vzz_1e21_V_per_m2": 4.69, "asymmetry": 0.07, "isotope": "137Ba", "quadrupole_coupling_size_MHz": 26.8, "highest_NQR_line_MHz": 13.4}, "Ga1": {"Vzz_1e21_V_per_m2": 6.27, "asymmetry": 0.22, "Vzz_axis": "along b", "isotope": "69Ga", "quadrupole_coupling_size_MHz": 25.9, "highest_NQR_line_MHz": 13.1}, "Ga2": {"Vzz_1e21_V_per_m2": 2.83, "asymmetry": 0.96, "Vzz_axis": "along b", "isotope": "69Ga", "quadrupole_coupling_size_MHz": 11.7, "highest_NQR_line_MHz": 6.69}, "Ga3": {"Vzz_1e21_V_per_m2": 6.25, "asymmetry": 0.27, "Vzz_axis": "along b", "isotope": "69Ga", "quadrupole_coupling_size_MHz": 25.8, "highest_NQR_line_MHz": 13.1}, "Si": {"Vzz_1e21_V_per_m2": -2.78, "asymmetry": 0.9}}}, "ground_state": {"method": "r²SCAN", "program": "dft", "energy_above_hull_meV_per_atom": 35, "magnetic_order": "antiferromagnetic"}, "notes_on_the_results": {"notes": ["At Ba1, Ba2, Ba3, Ba4 and Si, a coarser mesh of k-points may change the gradient by up to a quarter, or by 0.04 × 10²¹ V/m² where it is small.", "Where the asymmetry is near 1, Vzz's sign and axis say little.", "The remaining notes are on the crystal's structure and ground state.", "Only some starts reach its moments, and DFT often gives such a metal moments that the real one lacks, so this one's may not be real."]}, "run_times": {"this_property": ["r²SCAN single point with electric field gradients (16 atoms, 360 k-points, spin-polarised): 2.4 min on 16 vCPUs (Intel Xeon).", "r²SCAN single point with electric field gradients on a coarser k-mesh as a check (16 atoms, 162 k-points, spin-polarised): 2.0 min on 16 vCPUs (Intel Xeon).", "Together these used 70 vCPU-minutes."]}}